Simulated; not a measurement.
{"formula": "SrMnF6", "space_group": "R-3", "property": "surface energy and band edges", "of": {"face": "(0 1 -1 2)", "termination": "F, with F at 0.90 Å and F at 0.99 Å beneath it as cut"}, "method": {"name": "r²SCAN+U (U = 1.7 eV on Mn) on a slab", "program": "dft"}, "notes": ["The cut breaks 6.6 Sr–F (2.45 Å) bonds per nm², for the two new faces together.", "With a U, the d or f electrons at a face may have several states, and no other was sought.", "The slab is bare and stoichiometric. A learned potential (PET-OMat) chose its cut and starting positions, from which r²SCAN+U relaxed it.", "The remaining notes are on the crystal's structure and ground state.", "In our tests on five chlorides and bromides, the gap in r²SCAN with a U was up to 1.5 eV too narrow. We have tested no fluoride, whose gap may be several eV too narrow.", "r²SCAN+U can choose the wrong magnetic order, or give one to a crystal that really has none."], "caution": "Some of these results are doubtful; see the notes after them.", "values": {"surface_energy_J_per_m2": null, "ionisation_energy_eV": null, "electron_affinity_eV": null}, "structure": {"cell": {"a": 5.235, "c": 14.668}, "sites": [["Sr", "3a", 0, 0, 0], ["Mn", "3b", 0, 0, 0.5], ["F", "18f", -0.0306, 0.2644, 0.5718]], "relaxed_in": "r²SCAN+U (U = 1.7 eV on Mn)", "starting_structure": "a calculated one, made by putting other elements into a structure from the Materials Project or the Crystallography Open Database and relaxing it with the learned potential PET-OMat", "slab": {"atoms": 24, "thickness_A": 11.6, "surface_cell": {"a": 5.24, "b": 5.75, "gamma": 90.0}}}, "ground_state": {"method": "r²SCAN+U", "program": "dft", "energy_above_hull_meV_per_atom": 30, "magnetic_order": "ferromagnetic", "kind_of_order_is_decided_in_this_method": false}, "notes_on_the_results": {"notes": ["More than 3.5 Å below the face, neighbouring atoms move 0.5 Å against each other as the slab relaxes, so it may no longer be a piece of this crystal. So its figures are unreliable, and none is given as a value.", "The remaining notes are on the crystal's structure and ground state.", "The crystal lies 30 meV per atom above another structure of this formula, one built by analogy with a form of SrCrF₆, in space group R-3m.", "The magnetic order is undecided, since the lowest states are too close to rank with confidence.", "The gap depends on the order: in r²SCAN+U and on the same k-points, another state, with opposed spins and no net moment, has a gap that is 0.10 eV wider."], "on_the_method": {"known_error": "None applies, since it gives no value."}}, "run_times": {"this_property": ["The learned potential PET-OMat, first guess at the structure, which DFT may not use (8 atoms): 10 s on 4 vCPUs (Intel Xeon).", "The learned potential PET-OMat, screening and relaxations of candidate slabs, 3 runs (at most 96 atoms): from 2.4 min (1 face) to 8.8 min (15 faces) on 16 vCPUs (AMD EPYC), summing to 14 min.", "r²SCAN+U relaxation in a fixed cell (24 atoms, 12 k-points, spin-polarised, cell with vacuum, 8 steps): 2.0 min on 4 vCPUs (Intel Xeon Platinum 8259CL).", "r²SCAN+U single point, 2 runs (spin-polarised): 15 s (8 atoms, 112 k-points) and 70 s (24 atoms, 16 k-points, cell with vacuum) on 4 vCPUs (Intel Xeon 6975P-C).", "r²SCAN+U relaxation in a fixed cell, 3 runs (spin-polarised, cell with vacuum): from 2.2 min (48 atoms, 8 k-points, 9 steps) to 7.0 min (80 atoms, 8 k-points, 10 steps) on 16 vCPUs (Intel Xeon), summing to 12 min.", "r²SCAN+U single point, 6 runs (spin-polarised): from 11 s (16 atoms, 60 k-points) to 86 s (80 atoms, 12 k-points, cell with vacuum) on 16 vCPUs (Intel Xeon), summing to 4.6 min.", "r²SCAN+U single point with band energies (80 atoms, 12 k-points, bands at 22 k-points, spin-polarised, cell with vacuum): 5.0 min on 16 vCPUs (Intel Xeon).", "r²SCAN+U single point with band energies, 2 runs (8 atoms, bands at 1 k-point, spin-polarised): 4 s (50 k-points) and 5 s (4×4×4 k-mesh) on 4 vCPUs (Intel Xeon).", "HSE06 single point with band energies (8 atoms, 50 k-points, bands at 2 k-points, spin-polarised): 10 s on 16 vCPUs (AMD EPYC).", "HSE06 single point (48 atoms, 6 k-points, spin-polarised, cell with vacuum): 4.0 min on 16 vCPUs (Intel Xeon).", "Together these used 11 vCPU-hours.", "These runs were for 3 cuts of its faces together."]}}